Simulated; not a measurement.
{"formula": "YCoIn4", "space_group": "Cmcm", "property": "relaxed structure and formation energy", "method": {"name": "r²SCAN", "program": "dft", "known_error": "On magnetic metals in our tests, it missed measured formation enthalpies by 0.08 eV per atom and volumes by 2% on average. Its competing phases and elements may have used any of our builds. Put on one zero, their energies agreed within 0.13 meV per atom in nine of ten, but about one magnetic run in fifty ended in another state."}, "notes": ["A learned potential took the relaxation's first steps, and DFT finished it. No distortion of lower symmetry was looked for, except any that an order of spins or orbitals brings, so the crystal may be unstable against one.", "The hull is built from a list of measured and predicted phases of these elements, in the same method. Most of those were relaxed by a learned potential and then loosely by DFT, which in a few left the potential's cell as it was.", "In our tests the cohesive energies of 22 transition metals missed by 0.4 eV per atom on average, and a compound carries its elements' errors in proportion.", "The states at the Fermi level are averaged over about 0.1 eV.", "A label such as In1 counts that element's sites, in the structure's order.", "The formation energy is relative to hcp Y (ferromagnetic in r²SCAN, unlike the real metal; the moments lower that metal by about 40 meV per Y atom), ferromagnetic fcc Co (lower in r²SCAN than its usual form) and tetragonal In.", "Our list of phases has no other structure of this formula, so none was compared.", "r²SCAN puts the magnetic metals Cr, Fe and Co too low in energy beside many of their compounds, so one that has been made can seem unstable, most of all where that element is among its competing phases. In our tests, the formation energies of CoSb, Co₂P, Zr₂Co, HfCo₂, FeGe, FeSi and Cr₃Si lay about 0.1 to 0.2 eV per atom above measured ones, but those of Pt's alloys with Cr or Fe (CrPt₃, FePt, FePt₃ and Fe₃Pt) lay about as far below."], "caution": "Some of these results are doubtful; see the notes after them.", "structure": {"cell": {"a": 4.367, "b": 16.472, "c": 7.284}, "sites": [["Y", "4c", 0, 0.3724, 0.25], ["Co", "4c", 0, 0.7277, 0.25], ["In", "4a", 0, 0, 0], ["In", "4c", 0, 0.5717, 0.25], ["In", "8f", 0, 0.1868, 0.0481]], "relaxed_in": "r²SCAN", "before_relaxation": {"source": "a guess, made by putting other elements into a known structure and scaling its cell", "space_group": "Cmcm", "cell": {"a": 4.436, "b": 16.576, "c": 7.043}, "sites": [["Y", "4c", 0, 0.3778, 0.25], ["Co", "4c", 0, 0.7242, 0.25], ["In", "4a", 0, 0, 0], ["In", "4c", 0, 0.5701, 0.25], ["In", "8f", 0, 0.1856, 0.0487]]}}, "values": {"formation_energy_eV_per_atom": -0.284, "energy_above_hull_meV_per_atom": 72, "cohesive_energy_eV_per_atom": 3.36, "band_gap_eV": 0.0, "states_at_fermi_level_per_eV_per_atom": 0.36, "unenhanced_sommerfeld_coefficient_mJ_per_K2_per_mol_of_atoms": 0.86, "density_g_per_cm3": 7.7, "volume_Å3_per_atom": 21.83, "magnetic_order": "antiferromagnetic", "kind_of_order_is_decided_in_this_method": true, "net_moment_μB_per_formula_unit": 0.0, "dimensions_of_bonding": 3, "is_polar": false, "nearest_neighbours_Å": {"Co–In": 2.57, "In–In": 2.94, "Y–In": 3.23}, "neighbours": {"Y": "13 In at 3.23 to 3.76 Å and 2 Co at 3.23 Å", "Co": "7 In (1 at 2.57, 2 at 2.59 and 4 at 2.72 Å) and 2 Y at 3.23 Å", "In1": "8 In (4 at 3.08, 2 at 3.10 and 2 at 3.64 Å) and 4 Y at 3.54 Å [distorted cuboctahedron]", "In2": "1 Co at 2.57 Å, 8 In (4 at 3.08 and 4 at 3.24 Å) and 3 Y (1 at 3.28 and 2 at 3.76 Å) [distorted cuboctahedron]", "In3": "3 Co (1 at 2.59 and 2 at 2.72 Å), 6 In (1 at 2.94, 3 at 3.10 and 2 at 3.24 Å) and 3 Y (2 at 3.23 and 1 at 3.39 Å)"}, "lowest_mixture_of_other_formulas": [{"formula": "Y2CoIn8", "space_group": "P4/mmm", "share_of_atoms": 0.917, "formation_energy_eV_per_atom": -0.388, "structure_is_from": "the Materials Project"}, {"formula": "Co", "share_of_atoms": 0.083}], "energy_above_that_mixture_meV_per_atom": 72}, "notes_on_the_results": {"notes": ["Only some starts reach its moments, and DFT often gives such a metal moments that the real one lacks, so this one's may not be real."]}, "run_times": {"relaxation_and_ground_state": ["The learned potential PET-OMat, first guess at the structure, which DFT may not use (12 atoms): 8 s on 4 vCPUs (Intel Xeon).", "r²SCAN single point, 5 runs (12 atoms): from 11 s (200 k-points, light settings) to 26 s (48 k-points, spin-polarised) on 4 vCPUs (AMD EPYC), summing to 82 s.", "r²SCAN single point, 13 runs: from 9 s (12 atoms, 162 k-points, spin-polarised, light settings) to 54 s (24 atoms, 200 k-points, spin-polarised) on 16 vCPUs (AMD EPYC), summing to 5.8 min.", "r²SCAN relaxation, 3 runs (5 steps): from 11 s (12 atoms, 160 k-points) to 56 s (24 atoms, 90 k-points, spin-polarised) on 16 vCPUs (AMD EPYC), summing to 79 s.", "r²SCAN single point with band energies (24 atoms, 200 k-points, bands at 160 k-points, spin-polarised): 2.0 min on 16 vCPUs (AMD EPYC).", "Together these used 2.5 vCPU-hours."]}}